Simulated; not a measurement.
{"formula": "AcMgIO6", "space_group": "P312", "property": "refractive index and optical absorption", "method": {"name": "r²SCAN by independent particles, moved to HSE06's gap, without excitons, local fields, phonons or spin–orbit coupling", "program": "dft", "known_error": "In our tests on 54 crystals with direct gaps over 1.2 eV, it missed the refractive index measured below the gap by 3% on average, while Abbe numbers were about a quarter too high, and absorption near the edge was often only half the measured."}, "notes": ["If p, d or f levels of I form a band edge, spin–orbit coupling mixes them, which can brighten a weak or forbidden transition, though not one that parity forbids, and can shrink the spread between polarisations.", "The remaining notes are on the crystal's structure and ground state.", "The gap in r²SCAN is typically 20 to 30% too narrow, by our tests."], "caution": "Some of these results are doubtful; see the notes after them.", "structure": {"cell": {"a": 5.261, "c": 5.324}, "sites": [["Mg", "1a", 0, 0, 0], ["Ac", "1d", "1/3", "2/3", 0.5], ["I", "1e", "2/3", "1/3", 0], ["O", "6l", 0.3608, 0.055, 0.7974]], "relaxed_in": "r²SCAN", "starting_structure": "a calculated one from the Alexandria database"}, "values": {"refractive_index_at_long_wavelengths": 1.81, "electronic_permittivity": 3.27, "refractive_index_at_589_nm": 1.83, "refractive_index_at_589_nm_by_polarisation": {"across c": 1.83, "along c": 1.84}, "birefringence_at_long_wavelengths": 0.006, "birefringence_at_589_nm": 0.006, "abbe_number": 48, "onset_of_direct_absorption_at_1_per_μm_eV": 5.29, "onset_above_band_gap_eV": 0.73, "onset_of_direct_absorption_at_10_per_μm_eV": 5.61, "direct_absorption_at_589_nm_per_μm": 0, "efficiency_of_an_ideal_solar_cell_0.5_μm_thick_by_direct_absorption_percent": 0.0}, "ground_state": {"method": "r²SCAN", "program": "dft", "energy_above_hull_meV_per_atom": 0, "magnetic_order": "none"}, "notes_on_the_results": {"notes": ["Every transition is moved up by 1.16 eV, which makes the least direct gap 4.69 eV, as in HSE06. The band gap in HSE06 is 4.56 eV, and without phonons nothing is absorbed between the two.", "The transition across r²SCAN's least direct gap, at Γ, is forbidden or nearly so: its Kane energy 2|p|²/m is under 0.01 eV. The first transition at that point whose mean Kane energy is 1 eV or more lies 0.65 eV higher.", "Direct absorption that is under 1 per μm, but can still matter in a thick piece, begins at the least direct gap of 4.69 eV.", "Some polarisation reaches 1 per μm at 5.20 eV, and at 5.30 eV all of them do, a spread of 0.10 eV. By axis, it is first reached at 5.30 eV across c and 5.20 eV along c.", "Up to 12 eV, the mean ε₂, smoothed by 0.1 eV, has peaks of 1.9 at 6.3 eV, 1.4 at 8.3 eV and 8.5 at 10.9 eV.", "Spin–orbit coupling, which is left out, narrows the least direct gap by 0.08 eV, and may move the onsets by as much.", "The onsets share the error of HSE06's gap. In our tests on crystals other than halides to which it gave 4 to 6 eV, HSE06 missed 14 measured band gaps by 0.4 eV on average, nearly always too narrow, and 28 edges of absorption by as much, either way."]}, "run_times": {"this_property": ["HSE06 single point with band energies (9 atoms, 4×4×4 k-mesh, bands at 1 k-point): 19 s on 16 vCPUs (AMD EPYC).", "r²SCAN single point with independent-particle optics, 2 runs (9 atoms, 150 k-points): 16 s (1 k-point for the optics, 29 empty bands) and 14 min (40 empty bands, k·p interpolation between the k-points) on 4 vCPUs (Intel Xeon).", "Together these used 62 vCPU-minutes."]}}